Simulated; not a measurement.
{"formula": "TaRh6In5", "space_group": "Cmmm", "property": "Bader charges", "method": {"name": "r²SCAN, with Bader's analysis of the density", "program": "our DFT code", "known_error": "In our tests on over 100 crystals, our DFT code's and VASP's mean charges of an element differed by 0.01 e in the median, and by about 0.3 e at most, in perchlorates, where our DFT code's match a calculation with all the electrons."}, "notes": ["A Bader charge is not an oxidation state: in a salt it's usually smaller, and in an alloy it also counts how the atoms share the space.", "Our own script averages the atoms' charges, and gives any maximum of the density on a bond between two like atoms of a non-metal or metalloid to those atoms.", "Electrons between the atoms, as in an electride, count as an atom's unless the density has a maximum there.", "The values leave out spin–orbit coupling."], "structure": {"cell": {"a": 4.355, "b": 13.026, "c": 6.934}, "sites": [["Ta", "2a", 0, 0, 0], ["Rh", "4l", 0, 0.5, 0.2335], ["Rh", "8n", 0, 0.1625, 0.244], ["In", "2d", 0, 0, 0.5], ["In", "4i", 0, 0.3319, 0], ["In", "4j", 0, 0.3352, 0.5]], "relaxed_in": "r²SCAN", "starting_structure": "a calculated one from the Alexandria database"}, "values": {"mean_charges_e": {"Ta": 1.52, "Rh": -0.78, "In": 0.63}, "mean_basin_volumes_Å3": {"Ta": 13.1, "Rh": 18.0, "In": 15.1}}, "ground_state": {"method": "r²SCAN", "program": "our DFT code", "energy_above_hull_meV_per_atom": 3, "magnetic_order": "none"}, "run_times": {"this_property": ["Our DFT code, r²SCAN single point with Bader charges (12 atoms, 480 k-points): 21 s on 16 vCPUs (AMD EPYC)."]}}